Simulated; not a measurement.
{"formula": "Ba4AgAuO6", "space_group": "Cmcm", "property": "point defect", "of": {"defect": "F on O's site", "site": ["O", "8g", 0.1598, 0.4022, 0.25]}, "method": {"name": "HSE06 supercell at one k-point, with the atoms held where r²SCAN left them after a search in PBEsol, and corrected for its size", "program": "VASP 6.6.1, with our DFT code for the band gap and the permittivities, and pydefect 0.10.1 for the correction"}, "notes": ["Charges from +1 to −1 were calculated, in a supercell of 72 atoms whose images lie 10.9 Å apart. There, at one mean-value k-point, away from Γ, VASP relaxed twelve defect structures with PBEsol, and then, with r²SCAN, the best at each charge that the defect held. A relaxation stops, often at its first step in the second functional, once it is predicted to gain under 4 meV more in the first or 8 meV in the second, and that gain is counted. One that runs out of steps may have up to 50 meV left. The size correction (after Kumagai and Oba) uses a static permittivity of 12 to 20 by axis. Of three sites it is on the one that is lowest at a charge of +1, by 0.62 and 0.70 eV in PBEsol. Its other charges were started only there, and on another site its levels may differ.", "VASP then ran HSE06 on three of the defect's structures and on the perfect cell, with the atoms held. Those are the states that were stable in r²SCAN or might become so, and the hybrid hasn't tested any other charge. The valence-band top is the perfect cell's highest level, moved by r²SCAN's step from its k-point to the true top, and the gap of 3.1 eV is HSE06's by our DFT code. These values leave out spin–orbit coupling, which hardly changes the ground state's gap.", "Only the nearest neighbours are listed, so longer bonds may be left out.", "The remaining notes are on the crystal's structure and ground state.", "r²SCAN puts Cu's and Ag's filled d levels too high, so such a compound's gap is typically 0.8 to 1.5 eV too narrow, and can close."], "caution": "Some of these results are doubtful; see the notes after them.", "values": {"host_band_gap_eV": 3.06, "stable_charges": [1, 0], "further_charges_may_be_stable": true, "transition_levels": [{"charges": "+1/0", "above_valence_band_eV": 2.24, "below_conduction_band_eV": 0.83}]}, "structure": {"cell": {"a": 13.258, "b": 5.807, "c": 11.431}, "sites": [["Ag", "4c", 0, 0.4052, 0.25], ["Ba", "8e", 0.3536, 0, 0], ["Ba", "8g", 0.1457, 0.9338, 0.25], ["Au", "4a", 0, 0, 0], ["O", "8e", 0.1538, 0, 0], ["O", "8f", 0, 0.27, 0.6089], ["O", "8g", 0.1598, 0.4022, 0.25]], "relaxed_in": "r²SCAN", "starting_structure": "a measured one from the Crystallography Open Database"}, "ground_state": {"method": "r²SCAN", "program": "our DFT code", "energy_above_hull_meV_per_atom": 0, "magnetic_order": "none"}, "notes_on_the_results": {"notes": ["As the Fermi level rises through the gap, the defect's charge goes from +1 to 0. (+1/0) lies 2.24 eV above the valence-band top and 0.83 eV below the conduction-band bottom. No negative state was found to be stable in the gap (but no starting structure put a second electron into the first one's distortion).", "Counting from the valence-band top, the study from r²SCAN's energies, in the same gap, has (+1/0) at 2.05 eV. That study's energy at a charge of 0 isn't plain r²SCAN's, whose self-interaction tends to spread a carrier. The trapped electron's energy is taken from its orbital, as calculated in the same structure without that carrier. Not all of that study's levels are settled.", "At a charge of +1, it has 1 Ag at 2.22 Å and 5 Ba at 2.64 to 3.13 Å, where O had 1 Ag at 2.12 Å and 5 Ba at 2.58 to 3.09 Å. At a charge of 0, with one unpaired electron and 79% of the atoms' spin on one Au and two O, it has 1 Ag at 2.26 Å and 5 Ba at 2.63 to 3.14 Å, where O had 1 Ag at 2.12 Å and 5 Ba at 2.58 to 3.09 Å.", "With self-interaction taken out, the study in r²SCAN traps an electron 1.01 eV from the conduction-band bottom, at a charge of 0. Methods can differ by half an eV or more on such a carrier, even on one structure.", "At a charge of −1 the extra electrons spread widely from each of the search's usual starting structures that settled in PBEsol, whose conduction band lies too low. So three distorted starting structures were relaxed again at a k-point where that band lies 0.15 eV higher. None gave a settled structure with those electrons localised in the gap. A DX centre isn't ruled out.", "HSE06 often makes so wide a gap too narrow, by a few tenths of an eV or, in the widest, by over 2 eV, so levels may lie further from one edge or both than is given, and one just inside the true gap may be missed."], "on_the_method": {"known_error": "Twenty donors' levels were 0.13 eV from measured ones on average, but the eight deeper than 0.1 eV were 0.3 off and the worst 1.2."}}, "run_times": {"this_property": ["Our DFT code, r²SCAN single point (24 atoms, 24 k-points): 23 s on 4 vCPUs (AMD EPYC).", "Our DFT code, HSE06 single point with band energies (24 atoms, 24 k-points, bands at 5 k-points): 4.9 min on 16 vCPUs (AMD EPYC).", "Our DFT code, r²SCAN single point with band energies (24 atoms, 75 k-points, bands at 4 k-points): 11 s on 16 vCPUs (AMD EPYC).", "Our DFT code, r²SCAN DFPT Γ-point phonons, permittivity and Born charges with their ground state (24 atoms, 40 k-points, further k-points of its own for the field's response): 8.4 min on 16 vCPUs (Intel Xeon).", "pydefect, finite-size charge corrections, 18 runs: 2 to 4 s each on 4 vCPUs (AMD EPYC), summing to 50 s.", "Its runs, timed or not, include those on the perfect crystal, and the semilocal search for the defect's structures."]}}